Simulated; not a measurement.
{"formula": "Cs2BiPuO6", "space_group": "Fm-3m", "property": "effective masses", "method": {"name": "r²SCAN without spin–orbit coupling or phonons, as the bare bands' conductivity masses, averaged over each edge's carriers at 300 K", "program": "The DFT code and BoltzTraP2 26.3.1", "known_error": "We have no test on magnets or on bands as narrow as its electrons', whose masses depend strongly on the functional, and whose real carriers often hop as small polarons."}, "notes": ["The distance to the next band is the least at one k-point, among the states within 0.1 eV of the edge.", "The masses are averaged over magnetic domains.", "The moments are held in their order, which a real crystal may have lost at 300 K. Another order, even of nearly the same energy, can halve or double a heavy mass.", "In reality an actinide's 5f bands are much changed by spin–orbit coupling and by correlation, which are left out, so the figures for any edge that is made of them are only a rough guide.", "The remaining notes are on the crystal's structure and ground state.", "A partly filled 5f shell has several states in r²SCAN, and a calculation can end in one that is up to 0.1 eV per atom above the lowest, with another gap and another ranking of the magnetic orders.", "r²SCAN puts the filled 5f levels of plutonium too high and the empty ones too low, so the real gap may be much wider than r²SCAN's, as it was by 1.5 to 2 eV in our tests of three dioxides.", "With spin–orbit coupling a gap in r²SCAN is usually too narrow, so it needn't be nearer the real one than the gap without.", "r²SCAN can choose the wrong magnetic order, or give one to a crystal that really has none."], "caution": "The crystal's structure or ground state is in some doubt; see the notes after the results.", "values": {"electron_mass_mₑ": 17, "electron_density_of_states_mass_mₑ": 22, "effective_density_of_conduction_states_at_300_K_per_cm3": 2.7e+21, "distance_to_the_next_conduction_band_of_its_spin_eV": 0.0, "hole_mass_mₑ": 2.6, "hole_density_of_states_mass_mₑ": 2.4, "effective_density_of_valence_states_at_300_K_per_cm3": 9.2e+19, "distance_to_the_next_valence_band_of_its_spin_eV": 0.1}, "structure": {"cell": {"a": 8.829}, "sites": [["Cs", "8c", 0.25, 0.25, 0.25], ["Bi", "4a", 0, 0, 0], ["Pu", "4b", 0.5, 0.5, 0.5], ["O", "24e", 0.2707, 0, 0]], "relaxed_in": "r²SCAN", "starting_structure": "a calculated one from the Alexandria database"}, "ground_state": {"method": "r²SCAN", "program": "dft", "energy_above_hull_meV_per_atom": 35, "magnetic_order": "antiferromagnetic"}, "notes_on_the_results": {"notes": ["Two bands of one spin meet at the conduction bottom, to within 5 meV.", "The magnetic cell is twice as large as the crystal's primitive cell. That folds the bands, so the next band can be the same one, brought from another wavevector.", "The remaining notes are on the crystal's structure and ground state.", "The ground state's moments on plutonium are the spins alone, without the orbital moments that spin–orbit coupling brings. The real moments on plutonium, and their order, may be quite different, or they may vanish."]}, "run_times": {"this_property": ["r²SCAN single point with band energies, 5 runs (20 atoms, 108 k-points, spin-polarised): from 40 s (bands at 28 k-points) to 2.7 min (bands at 320 k-points) on 16 vCPUs (Intel Xeon), summing to 8.4 min.", "BoltzTraP2, band interpolation and Boltzmann transport (20 atoms, 26 bands, 296 irreducible k-points): 10 s on 4 vCPUs (AMD EPYC).", "Together these used 2.3 vCPU-hours."]}}